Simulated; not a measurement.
{"formula": "Ba2Eu3Cu2Mn2O12", "space_group": "I4/mmm", "property": "altermagnetism and spin splitting", "method": {"name": "r²SCAN+U (U = 3 eV on Cu and 1.7 eV on Mn)", "program": "dft", "known_error": "Its classing of a given order agreed with a second analysis for all 137 antiferromagnets in our tests, so it is as sure as the calculated order and structure."}, "notes": ["The remaining notes are on the crystal's structure and ground state.", "r²SCAN can make the volume of a compound of divalent Eu 5% too small. It also binds trivalent Eu too weakly, by about 0.6 eV for each Eu atom beyond its usual error, in our test against measurement.", "r²SCAN+U can choose the wrong magnetic order, or give one to a crystal that really has none."], "caution": "The crystal's structure or ground state is in some doubt; see the notes after the results.", "values": {"is_altermagnet": false, "largest_spin_moment_within_a_sphere_μB": 6.15}, "structure": {"cell": {"a": 3.866, "c": 35.562}, "sites": [["Ba", "4e", 0, 0, 0.1036], ["Eu", "2a", 0, 0, 0], ["Eu", "4e", 0, 0, 0.2121], ["Cu", "4e", 0, 0, 0.4522], ["Mn", "4e", 0, 0, 0.3343], ["O", "4e", 0, 0, 0.2772], ["O", "4e", 0, 0, 0.3855], ["O", "8g", 0, 0.5, 0.0417], ["O", "8g", 0, 0.5, 0.17]], "relaxed_in": "r²SCAN+U (U = 3 eV on Cu and 1.7 eV on Mn)", "starting_structure": "a measured one from the Crystallography Open Database"}, "ground_state": {"method": "r²SCAN+U", "program": "dft", "energy_above_hull_meV_per_atom": 10, "magnetic_order": "antiferromagnetic"}, "notes_on_the_results": {"notes": ["In the calculated order, Cu and Mn spins are opposed in all of the Cu–Cu pairs at 3.40 Å and in half at 3.87 Å. In the calculated order, Eu spins are opposed in half of the Eu2–Eu2 pairs at 3.84 Å and in half of the Eu1–Eu1 pairs at 3.87 Å. An element's sites are numbered as they come in the structure. The real crystal's pattern can be another.", "It isn't an altermagnet, since a translation takes one spin's atoms to the other's, which makes the two spins' bands the same at every k-point. None of the orders that were searched is one.", "The remaining notes are on the crystal's structure and ground state.", "Its Eu has a moment of about 6 μB, which marks it as trivalent, or nearly so. The real trivalent ion has no moment in its ground state, since its orbital moment, which is left out here, cancels its spin. r²SCAN+U also puts its one empty majority-spin 4f level at or just above the Fermi level, which closes any real gap or makes it far too narrow.", "In its magnetic order, a distortion strains the crystal by up to 0.3% and shifts atoms by up to 0.02 Å, which is averaged out in the structure that is given.", "r²SCAN puts europium's filled 4f states too high, which often closes a gap. In that functional the crystal's electrons nearly fill whole bands, so the real one may well be a semiconductor."]}}